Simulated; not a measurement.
{"formula": "TaPtAl", "space_group": "F-43m", "property": "surface energy and band edges", "of": {"face": "(3 1 1)", "terminations": ["Pt, with Al at 0.46 Å beneath it as cut", "Ta, with Al at 0.91 Å beneath it as cut"]}, "method": {"name": "r²SCAN on a slab", "program": "dft"}, "notes": ["The cut breaks 16.6 Ta–Al (3.02 Å), 9.9 Pt–Al (2.61 Å) and 9.9 Ta–Pt (2.61 Å) bonds per nm², for the two new faces together.", "The slab's two sides differ, so its energy and stress are their means, and any pair of numbers is in the order of the terminations.", "The slab is bare and stoichiometric. A learned potential (PET-OMat) chose its cut.", "The values leave out spin–orbit coupling.", "The remaining notes are on the crystal's structure and ground state.", "In an intermetallic compound, boride, carbide or silicide of a transition metal, the gap in r²SCAN can be too wide as well as too narrow.", "With spin–orbit coupling a gap in r²SCAN is usually too narrow, so it needn't be nearer the real one than the gap without."], "caution": "Some of these results are doubtful; see the notes after them.", "values": {"mean_surface_energy_J_per_m2": null, "ionisation_energy_eV": null, "electron_affinity_eV": null}, "structure": {"cell": {"a": 6.035}, "sites": [["Ta", "4a", 0, 0, 0], ["Pt", "4c", 0.25, 0.25, 0.25], ["Al", "4b", 0.5, 0.5, 0.5]], "relaxed_in": "r²SCAN", "starting_structure": "a calculated one from the Alexandria database", "slab": {"atoms": 36, "thickness_A": 21.8, "surface_cell": {"a": 4.27, "b": 7.39, "gamma": 106.8}}}, "ground_state": {"method": "r²SCAN", "program": "dft", "energy_above_hull_meV_per_atom": 26, "magnetic_order": "none"}, "notes_on_the_results": {"notes": ["As cut, the slab has an electric field inside, from a polar cut or from charge that passes between its sides, and it wasn't relaxed. Another termination of this face needn't have one. Such a field tilts a slab's levels, and makes its energy depend on its thickness. So its figures are unreliable, and none is given as a value."], "on_the_method": {"known_error": "None applies, since it gives no value."}}, "run_times": {"this_property": ["The learned potential PET-OMat, first guess at the structure, which DFT may not use (3 atoms): 8 s on 4 vCPUs (Intel Xeon).", "The learned potential PET-OMat, screening and relaxations of candidate slabs, 4 runs (at most 128 atoms): from 28 s (1 face) to 99 s (7 faces) on 16 vCPUs (AMD EPYC), summing to 3.6 min.", "r²SCAN single point, 11 runs: from 5 s (3 atoms, 490 k-points) to 84 s (3 atoms, 3,627 k-points) on 4 vCPUs, summing to 4.9 min.", "r²SCAN single point, 12 runs: from 15 s (18 atoms, 169 k-points, cell with vacuum) to 2.6 min (36 atoms, 104 k-points, cell with vacuum) on 16 vCPUs, summing to 13 min.", "r²SCAN relaxation in a fixed cell, 6 runs (cell with vacuum): from 18 s (30 atoms, 16 k-points, 6 steps) to 34 s (30 atoms, 54 k-points, 4 steps) on 16 vCPUs, summing to 2.6 min.", "HSE06 single point with band energies (3 atoms, 7×7×7 k-mesh, bands at 3 k-points): 11 s on 16 vCPUs (AMD EPYC).", "r²SCAN single point with band energies (3 atoms, 7×7×7 k-mesh, bands at 1 k-point): 3 s on 4 vCPUs (AMD EPYC).", "HSE06 single point, 2 runs (cell with vacuum): 63 s (21 atoms, 20 k-points) and 1.9 min (30 atoms, 16 k-points) on 16 vCPUs (AMD EPYC).", "Together these used 6.2 vCPU-hours.", "These runs were for 5 cuts of its faces together."]}}